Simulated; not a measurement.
{"formula": "HfZn2", "space_group": "Fd-3m", "property": "relaxed structure and ground state", "method": {"name": "AM05", "program": "VASP 6.6.1", "in_general": "The crystal is relaxed with density functional theory in VASP, a plane-wave PAW code, using AM05, a GGA functional, with spin. DFT starts from a learned potential's guess (PET-MAD or PET-OMat) where that lies near the starting structure, and from the starting structure too where the guess goes far. A few collinear magnetic orders are tried wherever a moment survives, and the relaxation keeps the starting symmetry unless such an order lowers it. All this is at 0 K, for perfectly ordered crystals, without zero-point energy, spin–orbit coupling, a Hubbard U or long-range dispersion forces. VASP gives the energies, forces and stresses, and our own optimiser moves the atoms and the cell, with the stress corrected for the finite cutoff."}, "caution": "Some of these results are doubtful; see the notes after them.", "structure": {"origin_choice": 2, "cell": {"a": 7.226}, "sites": [["Hf", "8a", 0.125, 0.125, 0.125], ["Zn", "16d", 0.5, 0.5, 0.5]], "relaxed_in": "AM05", "starting_structure": "a measured one from the Crystallography Open Database", "before_relaxation": {"space_group": "Fd-3m", "origin_choice": 2, "cell": {"a": 7.32}, "sites": [["Hf", "8a", 0.125, 0.125, 0.125], ["Zn", "16d", 0.5, 0.5, 0.5]]}}, "values": {"volume_Å3_per_atom": 15.72, "density_g_per_cm3": 10.89, "formation_energy_eV_per_atom": -0.243, "band_gap_eV": 0.0, "magnetic_order": "ferromagnetic", "net_spin_moment_μB_per_formula_unit": 0.47, "largest_atomic_spin_moment_μB": 0.25}, "measured": ["Measured at an unlisted temperature: a = 7.320 Å (Zeitschrift für Naturforschung B 36, 1547, 1981; COD 7221109). The relaxed volume is 3.8% smaller."], "notes_on_the_results": {"notes": ["Relaxed HfZn₂: space group Fd-3m, 6 atoms in the primitive cell, 15.72 Å³ per atom, 10.89 g/cm³", "Neighbours: Hf has 12 Zn at 3.00 Å and 4 Hf at 3.13 Å. Zn has 6 Zn at 2.55 Å and 6 Hf at 3.00 Å [icosahedron].", "Formation energy: −0.243 eV per atom, from hcp Hf (space group P6_3/mmc) and hcp Zn (space group P6_3/mmc).", "Magnetism: ferromagnetic, with a net moment of 0.47 μB per formula unit (μ₀M = 0.117 T). The moments within atomic spheres, whose radii are about 0.4 of each atom's shortest bond and so grow with it, are Hf 0.25 μB. DFT often gives a metal weak moments that the real one lacks, so these may not be real.", "This is the lowest state found from six collinear starts. On the structure relaxed from parallel spins, rougher runs with fewer k-points give the states these energies in meV per Hf: parallel, 0; no moments, +6.6. With the full k-points, and relaxed only where that promised a gain, the best other state lies 5.8 meV per Hf higher.", "Band gap (AM05): none, so it is a metal. The density of states at the Fermi level, averaged over about 0.1 eV, is 1.00 per eV per atom. Its spin polarisation is 25%, in favour of the minority spin."]}, "run_times": {"this_calculation": ["VASP, AM05 single point, 9 runs: from 14 s (6 atoms, 4×4×4 k-mesh, spin-polarised, light settings) to 72 s (12 atoms, 108 k-points, spin-polarised, light settings) on 16 vCPUs, summing to 5.2 min.", "The learned potential PET-OMat, finite-difference Hessian to precondition DFT's relaxation (6 atoms): 11 s on 4 vCPUs (AMD EPYC).", "VASP, AM05 relaxation (6 atoms, 6×6×6 k-mesh, spin-polarised, 4 steps): 70 s on 16 vCPUs (AMD EPYC).", "VASP, AM05 single point with band energies (6 atoms, 8×8×8 k-mesh, bands at 68 k-points, spin-polarised): 61 s on 16 vCPUs (AMD EPYC).", "Together these used 2.0 vCPU-hours."]}}